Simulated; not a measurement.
{"material": "amorphous Zr₀.₆Si₀.₄O₁.₇₁N₀.₁₉ on GaN", "family": "amorphous insulators on GaN and silicon carbide", "design": {"channel": "GaN", "host": "Zr", "guest": "Si", "share": 0.4, "nitrogen": 0.1}, "what": "one periodic stack of amorphous Zr₀.₆Si₀.₄O₁.₇₁N₀.₁₉ and GaN(0001), with two interfaces", "formula": "Ga120Zr24H18N128O77Si16", "method": "Quenched from the melt with the learned potential PET-MAD, and partly relaxed in r²SCAN with the channel's inner planes held. The barriers use this stack's line-up, HSE06 edges for the channel, and dielectric-dependent PBE0 edges for the vibrating glass. The channel is two mirrored halves, whose backs are capped with hydrogen and face each other across a gap.", "check_against_measurements": {"summary": "Barriers for holes were compared with 18 photoemission values from three groups, mostly of simple oxides on GaN. A change of insulator within one group's values was 0.63 eV off, against 1.03 eV for predicting no change, but among the metal oxides alone it was hardly better than predicting no change. Barriers for electrons failed the same check (1.6 eV off, no better than no change), and oxynitrides, the interface's own dipole and the other properties are unchecked.", "properties": {"barrier for holes": {"bar": "missed, with an error in a change of 0.63 eV, where 0.5 was allowed and predicting no change gives 1.03", "least_change_taken_as_resolved": "0.65 eV"}}, "failed": {"barrier for electrons": "an error in a change of 1.63 eV, against a bar of 0.50 and 1.60 for predicting no change"}}, "known_limit": "Against 12 measured cases on GaN and SiC, ten of this method's conduction edges were within about 0.8 eV, as often high as low. MgO's was about 3 eV too low, and that of an oxide of Al and Ti 1.5 eV too high. So a change in the barrier for electrons between insulators was no better than predicting none.", "caveats": ["By our own rule, a cell is partly crystallised if its cations' strongest Bragg peak is over half a perfect crystal's. Glassy ones have 0.15 to 0.4 of it, and some lie between.", "The hybrid's gaps of these glasses can miss those of real films by about 2 eV either way. Silica's is 9.9 eV against a measured 8.9 (Afanas'ev and Stesmans, 2000), and MgO's barriers on GaN are 2.3 eV for holes and 0.1 for electrons, against a measured 1.2 and 2.8 (Supardan and colleagues, 2019)."], "against_photoemission": "This very pair wasn't compared. In the check's ZrO₂ on GaN, the insulator's conduction edge over the channel's valence edge is 0.32 eV below one group's measured value, and the barrier for holes is 0.75 eV above one group's measured value. Nitrogen moves the valence edge, and this design may miss by another amount.", "quench_ps": 14.1, "partly_crystallised": false, "strongest_bragg_peak_of_the_cations": 0.166, "barriers_ev": {"electrons": 1.933, "holes": 0.958}, "r2scan_gap_at_one_k_point_ev": 2.115, "largest_force_left_ev_angstrom": 0.077, "structure_from_learned_potential": {"lattice_angstrom": [[9.567, 5.524, 0.0], [-9.567, 5.524, 0.0], [0.0, 0.0, 46.606]], "sites_fractional": [["Ga", 0.9977, 0.4947, 0.5961], ["Ga", 0.1627, 0.833, 0.6008], ["Ga", 0.9969, 0.9969, 0.6033], ["Ga", 0.1669, 0.3288, 0.6007], ["Ga", 0.3376, 0.669, 0.601], ["Ga", 0.3333, 0.1629, 0.6022], ["Ga", 0.4942, 0.4964, 0.6051], ["Ga", 0.6666, 0.8359, 0.6009], ["Ga", 0.4989, 0.9982, 0.5979], ["Ga", 0.6615, 0.3305, 0.6053], ["Ga", 0.8286, 0.6662, 0.6034], ["Ga", 0.8356, 0.1706, 0.6011], ["N", 0.166, 0.6649, 0.5889], ["N", 0.331, 0.9988, 0.5865], ["N", 0.1663, 0.1617, 0.5889], ["N", 0.3318, 0.498, 0.5886], ["N", 0.5001, 0.8326, 0.5862], ["N", 0.4974, 0.333, 0.5893], ["N", 0.6592, 0.6623, 0.5891], ["N", 0.8343, 0.0036, 0.5878], ["N", 0.6669, 0.1696, 0.5887], ["N", 0.8302, 0.4972, 0.59], ["N", 0.9951, 0.8295, 0.5881], ["N", 0.005, 0.334, 0.5858], ["Ga", 0.168, 0.6677, 0.5458], ["Ga", 0.3328, 0.0006, 0.5454], ["Ga", 0.1666, 0.1651, 0.5466], ["Ga", 0.334, 0.4995, 0.5466], ["Ga", 0.5006, 0.8331, 0.5452], ["Ga", 0.4995, 0.3336, 0.5472], ["Ga", 0.6648, 0.6654, 0.547], ["Ga", 0.8339, 0.0005, 0.5463], ["Ga", 0.6674, 0.1682, 0.5464], ["Ga", 0.831, 0.4997, 0.5465], ["Ga", 0.9989, 0.833, 0.5465], ["Ga", 0.0009, 0.3325, 0.5447], ["N", 0.0, 0.5, 0.5326], ["N", 0.1667, 0.8333, 0.5326], ["N", 0.0, 0.0, 0.5326], ["N", 0.1667, 0.3333, 0.5326], ["N", 0.3333, 0.6667, 0.5326], ["N", 0.3333, 0.1667, 0.5326], ["N", 0.5, 0.5, 0.5326], ["N", 0.6667, 0.8333, 0.5326], ["N", 0.5, 0.0, 0.5326], ["N", 0.6667, 0.3333, 0.5326], ["N", 0.8333, 0.6667, 0.5326], ["N", 0.8333, 0.1667, 0.5326], ["Ga", 0.0, 0.5, 0.4906], ["Ga", 0.1667, 0.8333, 0.4906], ["Ga", 0.0, 0.0, 0.4906], ["Ga", 0.1667, 0.3333, 0.4906], ["Ga", 0.3333, 0.6667, 0.4906], ["Ga", 0.3333, 0.1667, 0.4906], ["Ga", 0.5, 0.5, 0.4906], ["Ga", 0.6667, 0.8333, 0.4906], ["Ga", 0.5, 0.0, 0.4906], ["Ga", 0.6667, 0.3333, 0.4906], ["Ga", 0.8333, 0.6667, 0.4906], ["Ga", 0.8333, 0.1667, 0.4906], ["N", 0.1667, 0.6667, 0.4768], ["N", 0.3333, 1.0, 0.4768], ["N", 0.1667, 0.1667, 0.4768], ["N", 0.3333, 0.5, 0.4768], ["N", 0.5, 0.8333, 0.4768], ["N", 0.5, 0.3333, 0.4768], ["N", 0.6667, 0.6667, 0.4768], ["N", 0.8333, 1.0, 0.4768], ["N", 0.6667, 0.1667, 0.4768], ["N", 0.8333, 0.5, 0.4768], ["N", 0.0, 0.8333, 0.4768], ["N", 1.0, 0.3333, 0.4768], ["Ga", 0.1667, 0.6667, 0.4348], ["Ga", 0.3333, 1.0, 0.4348], ["Ga", 0.1667, 0.1667, 0.4348], ["Ga", 0.3333, 0.5, 0.4348], ["Ga", 0.5, 0.8333, 0.4348], ["Ga", 0.5, 0.3333, 0.4348], ["Ga", 0.6667, 0.6667, 0.4348], ["Ga", 0.8333, 1.0, 0.4348], ["Ga", 0.6667, 0.1667, 0.4348], ["Ga", 0.8333, 0.5, 0.4348], ["Ga", 0.0, 0.8333, 0.4348], ["Ga", 1.0, 0.3333, 0.4348], ["N", 0.0, 0.5, 0.4211], ["N", 0.1667, 0.8333, 0.4211], ["N", 0.0, 0.0, 0.4211], ["N", 0.1667, 0.3333, 0.4211], ["N", 0.3333, 0.6667, 0.4211], ["N", 0.3333, 0.1667, 0.4211], ["N", 0.5, 0.5, 0.4211], ["N", 0.6667, 0.8333, 0.4211], ["N", 0.5, 0.0, 0.4211], ["N", 0.6667, 0.3333, 0.4211], ["N", 0.8333, 0.6667, 0.4211], ["N", 0.8333, 0.1667, 0.4211], ["Ga", 0.0, 0.5, 0.3791], ["Ga", 0.1667, 0.8333, 0.3791], ["Ga", 0.0, 0.0, 0.3791], ["Ga", 0.1667, 0.3333, 0.3791], ["Ga", 0.3333, 0.6667, 0.3791], ["Ga", 0.3333, 0.1667, 0.3791], ["Ga", 0.5, 0.5, 0.3791], ["Ga", 0.6667, 0.8333, 0.3791], ["Ga", 0.5, 0.0, 0.3791], ["Ga", 0.6667, 0.3333, 0.3791], ["Ga", 0.8333, 0.6667, 0.3791], ["Ga", 0.8333, 0.1667, 0.3791], ["N", 0.1667, 0.6667, 0.3654], ["N", 0.3333, 1.0, 0.3654], ["N", 0.1667, 0.1667, 0.3654], ["N", 0.3333, 0.5, 0.3654], ["N", 0.5, 0.8333, 0.3654], ["N", 0.5, 0.3333, 0.3654], ["N", 0.6667, 0.6667, 0.3654], ["N", 0.8333, 1.0, 0.3654], ["N", 0.6667, 0.1667, 0.3654], ["N", 0.8333, 0.5, 0.3654], ["N", 0.0, 0.8333, 0.3654], ["N", 1.0, 0.3333, 0.3654], ["H", 0.3333, 1.0, 0.3435], ["H", 0.1667, 0.1667, 0.3435], ["H", 0.3333, 0.5, 0.3435], ["H", 0.5, 0.8333, 0.3435], ["H", 0.6667, 0.6667, 0.3435], ["H", 0.6667, 0.1667, 0.3435], ["H", 0.8333, 0.5, 0.3435], ["H", 0.0, 0.8333, 0.3435], ["H", 1.0, 0.3333, 0.3435], ["Ga", 1.0, 0.4969, 0.9996], ["Ga", 0.1764, 0.8392, 0.9988], ["Ga", 0.0045, 0.9975, 0.0045], ["Ga", 0.1703, 0.331, 0.9987], ["Ga", 0.3317, 0.6593, 0.9947], ["Ga", 0.3395, 0.168, 0.0027], ["Ga", 0.5013, 0.4976, 0.9987], ["Ga", 0.6707, 0.8387, 0.9987], ["Ga", 0.5077, 0.0033, 0.0009], ["Ga", 0.6729, 0.3335, 0.9984], ["Ga", 0.8392, 0.6697, 0.0007], ["Ga", 0.8388, 0.1667, 0.0048], ["N", 0.1697, 0.6664, 0.0112], ["N", 0.3398, 0.0003, 0.0145], ["N", 0.1719, 0.1668, 0.0154], ["N", 0.3345, 0.4994, 0.0126], ["N", 0.4982, 0.8285, 0.0115], ["N", 0.5088, 0.3358, 0.0139], ["N", 0.6685, 0.6684, 0.012], ["N", 0.8345, 0.9963, 0.0162], ["N", 0.6721, 0.1691, 0.0149], ["N", 0.836, 0.5015, 0.0136], ["N", 0.0083, 0.8323, 0.0148], ["N", 0.007, 0.3368, 0.0144], ["Ga", 0.1679, 0.6668, 0.0542], ["Ga", 0.3337, 0.9995, 0.056], ["Ga", 0.1678, 0.1678, 0.0565], ["Ga", 0.3334, 0.5005, 0.0546], ["Ga", 0.4989, 0.8314, 0.0544], ["Ga", 0.5022, 0.3346, 0.0555], ["Ga", 0.6665, 0.6669, 0.0548], ["Ga", 0.8325, 0.9985, 0.057], ["Ga", 0.6666, 0.1675, 0.0563], ["Ga", 0.8334, 0.4997, 0.0554], ["Ga", 0.0015, 0.8326, 0.0563], ["Ga", 0.0023, 0.335, 0.056], ["N", 0.0, 0.5, 0.0695], ["N", 0.1667, 0.8333, 0.0695], ["N", 0.0, 0.0, 0.0695], ["N", 0.1667, 0.3333, 0.0695], ["N", 0.3333, 0.6667, 0.0695], ["N", 0.3333, 0.1667, 0.0695], ["N", 0.5, 0.5, 0.0695], ["N", 0.6667, 0.8333, 0.0695], ["N", 0.5, 0.0, 0.0695], ["N", 0.6667, 0.3333, 0.0695], ["N", 0.8333, 0.6667, 0.0695], ["N", 0.8333, 0.1667, 0.0695], ["Ga", 0.0, 0.5, 0.1115], ["Ga", 0.1667, 0.8333, 0.1115], ["Ga", 0.0, 0.0, 0.1115], ["Ga", 0.1667, 0.3333, 0.1115], ["Ga", 0.3333, 0.6667, 0.1115], ["Ga", 0.3333, 0.1667, 0.1115], ["Ga", 0.5, 0.5, 0.1115], ["Ga", 0.6667, 0.8333, 0.1115], ["Ga", 0.5, 0.0, 0.1115], ["Ga", 0.6667, 0.3333, 0.1115], ["Ga", 0.8333, 0.6667, 0.1115], ["Ga", 0.8333, 0.1667, 0.1115], ["N", 0.1667, 0.6667, 0.1252], ["N", 0.3333, 1.0, 0.1252], ["N", 0.1667, 0.1667, 0.1252], ["N", 0.3333, 0.5, 0.1252], ["N", 0.5, 0.8333, 0.1252], ["N", 0.5, 0.3333, 0.1252], ["N", 0.6667, 0.6667, 0.1252], ["N", 0.8333, 1.0, 0.1252], ["N", 0.6667, 0.1667, 0.1252], ["N", 0.8333, 0.5, 0.1252], ["N", 0.0, 0.8333, 0.1252], ["N", 1.0, 0.3333, 0.1252], ["Ga", 0.1667, 0.6667, 0.1672], ["Ga", 0.3333, 1.0, 0.1672], ["Ga", 0.1667, 0.1667, 0.1672], ["Ga", 0.3333, 0.5, 0.1672], ["Ga", 0.5, 0.8333, 0.1672], ["Ga", 0.5, 0.3333, 0.1672], ["Ga", 0.6667, 0.6667, 0.1672], ["Ga", 0.8333, 1.0, 0.1672], ["Ga", 0.6667, 0.1667, 0.1672], ["Ga", 0.8333, 0.5, 0.1672], ["Ga", 0.0, 0.8333, 0.1672], ["Ga", 1.0, 0.3333, 0.1672], ["N", 0.0, 0.5, 0.1809], ["N", 0.1667, 0.8333, 0.1809], ["N", 0.0, 0.0, 0.1809], ["N", 0.1667, 0.3333, 0.1809], ["N", 0.3333, 0.6667, 0.1809], ["N", 0.3333, 0.1667, 0.1809], ["N", 0.5, 0.5, 0.1809], ["N", 0.6667, 0.8333, 0.1809], ["N", 0.5, 0.0, 0.1809], ["N", 0.6667, 0.3333, 0.1809], ["N", 0.8333, 0.6667, 0.1809], ["N", 0.8333, 0.1667, 0.1809], ["Ga", 0.0, 0.5, 0.2229], ["Ga", 0.1667, 0.8333, 0.2229], ["Ga", 0.0, 0.0, 0.2229], ["Ga", 0.1667, 0.3333, 0.2229], ["Ga", 0.3333, 0.6667, 0.2229], ["Ga", 0.3333, 0.1667, 0.2229], ["Ga", 0.5, 0.5, 0.2229], ["Ga", 0.6667, 0.8333, 0.2229], ["Ga", 0.5, 0.0, 0.2229], ["Ga", 0.6667, 0.3333, 0.2229], ["Ga", 0.8333, 0.6667, 0.2229], ["Ga", 0.8333, 0.1667, 0.2229], ["N", 0.1667, 0.6667, 0.2366], ["N", 0.3333, 1.0, 0.2366], ["N", 0.1667, 0.1667, 0.2366], ["N", 0.3333, 0.5, 0.2366], ["N", 0.5, 0.8333, 0.2366], ["N", 0.5, 0.3333, 0.2366], ["N", 0.6667, 0.6667, 0.2366], ["N", 0.8333, 1.0, 0.2366], ["N", 0.6667, 0.1667, 0.2366], ["N", 0.8333, 0.5, 0.2366], ["N", 0.0, 0.8333, 0.2366], ["N", 1.0, 0.3333, 0.2366], ["H", 0.3333, 1.0, 0.2585], ["H", 0.1667, 0.1667, 0.2585], ["H", 0.3333, 0.5, 0.2585], ["H", 0.5, 0.8333, 0.2585], ["H", 0.6667, 0.6667, 0.2585], ["H", 0.6667, 0.1667, 0.2585], ["H", 0.8333, 0.5, 0.2585], ["H", 0.0, 0.8333, 0.2585], ["H", 1.0, 0.3333, 0.2585], ["O", 0.8049, 0.6751, 0.6415], ["Zr", 0.8325, 0.8302, 0.665], ["O", 0.057, 0.4946, 0.7986], ["O", 0.7706, 0.0731, 0.8356], ["O", 0.001, 0.3755, 0.8508], ["O", 0.26, 0.922, 0.8986], ["Si", 0.8069, 0.1658, 0.6997], ["O", 0.9855, 0.9954, 0.965], ["O", 0.2579, 0.4941, 0.8293], ["N", 0.8315, 0.2626, 0.916], ["Si", 0.9947, 0.1394, 0.9526], ["Zr", 0.8119, 0.2425, 0.8137], ["O", 0.3084, 0.6262, 0.9552], ["O", 0.2196, 0.2548, 0.8068], ["O", 0.107, 0.9372, 0.8643], ["Si", 0.3118, 0.428, 0.8043], ["Si", 0.3318, 0.9811, 0.651], ["O", 0.6716, 0.8626, 0.6399], ["Si", 0.2755, 0.6047, 0.9209], ["O", 0.4476, 0.8826, 0.8608], ["Zr", 0.0282, 0.681, 0.9352], ["N", 0.5666, 0.5644, 0.7513], ["O", 0.5325, 0.0329, 0.9618], ["O", 0.375, 0.6801, 0.6398], ["O", 0.8631, 0.1549, 0.9661], ["O", 0.1528, 0.315, 0.6409], ["O", 0.3771, 0.4703, 0.7046], ["O", 0.6502, 0.7799, 0.6909], ["O", 0.6172, 0.7524, 0.7974], ["O", 0.4807, 0.2937, 0.7625], ["Zr", 0.2607, 0.8604, 0.8549], ["O", 0.6773, 0.9193, 0.8977], ["O", 0.3488, 0.1353, 0.643], ["O", 0.9796, 0.9942, 0.8182], ["O", 0.3639, 0.9628, 0.6838], ["O", 0.1708, 0.664, 0.913], ["O", 0.8729, 0.7086, 0.9617], ["Zr", 0.3285, 0.0207, 0.7223], ["O", 0.1567, 0.6607, 0.8447], ["Si", 0.7231, 0.9964, 0.7558], ["Si", 0.1176, 0.5088, 0.832], ["O", 0.6138, 0.428, 0.703], ["N", 0.8911, 0.6227, 0.7451], ["O", 0.9622, 0.2315, 0.7886], ["Si", 0.2178, 0.9262, 0.7872], ["O", 0.1461, 0.8418, 0.725], ["Zr", 0.9218, 0.584, 0.7869], ["O", 0.4785, 0.4798, 0.8103], ["O", 0.0962, 0.7674, 0.7907], ["O", 0.6816, 0.0708, 0.7814], ["Zr", 0.5331, 0.868, 0.6676], ["Zr", 0.033, 0.0912, 0.7776], ["O", 0.9163, 0.8067, 0.701], ["Si", 0.9939, 0.4754, 0.6988], ["Zr", 0.5559, 0.1553, 0.7706], ["Zr", 0.0953, 0.3958, 0.7621], ["O", 0.829, 0.4392, 0.8257], ["O", 0.3563, 0.1667, 0.9632], ["Si", 0.6011, 0.6058, 0.7872], ["O", 0.2026, 0.8595, 0.9586], ["Si", 0.9868, 0.7267, 0.7168], ["O", 0.1344, 0.2387, 0.7457], ["N", 0.1496, 0.2789, 0.9594], ["Si", 0.0092, 0.291, 0.6574], ["Zr", 0.7058, 0.057, 0.9321], ["O", 0.8142, 0.116, 0.7322], ["Si", 0.832, 0.3901, 0.9373], ["Zr", 0.5642, 0.6181, 0.8851], ["Zr", 0.6886, 0.4627, 0.7425], ["Zr", 0.8253, 0.8292, 0.9366], ["Zr", 0.4924, 0.3321, 0.6699], ["N", 0.088, 0.4537, 0.6725], ["O", 0.9241, 0.0808, 0.9208], ["O", 0.6931, 0.8736, 0.9586], ["O", 0.6033, 0.4373, 0.8674], ["O", 0.2702, 0.978, 0.8204], ["O", 0.4446, 0.4588, 0.6454], ["O", 0.072, 0.4895, 0.7293], ["O", 0.6279, 0.3361, 0.6435], ["O", 0.4054, 0.4072, 0.897], ["O", 0.5848, 0.8653, 0.7433], ["Si", 0.4627, 0.3072, 0.8832], ["O", 0.4652, 0.4597, 0.9607], ["O", 0.8395, 0.3288, 0.7006], ["O", 0.3376, 0.1984, 0.7079], ["O", 0.6003, 0.2112, 0.8156], ["O", 0.9736, 0.9832, 0.6416], ["O", 0.5376, 0.1201, 0.7297], ["O", 0.6661, 0.0522, 0.6843], ["O", 0.195, 0.1034, 0.9154], ["O", 0.1866, 0.857, 0.6393], ["O", 0.5054, 0.978, 0.9123], ["O", 0.9765, 0.492, 0.9593], ["Zr", 0.5234, 0.6873, 0.7226], ["O", 0.3583, 0.9687, 0.7683], ["Zr", 0.6362, 0.4037, 0.8254], ["O", 0.7593, 0.3517, 0.7695], ["Zr", 0.0063, 0.2932, 0.8914], ["N", 0.732, 0.5747, 0.7964], ["O", 0.6901, 0.6636, 0.9156], ["O", 0.6849, 0.7503, 0.8539], ["O", 0.9947, 0.8326, 0.9134], ["O", 0.8797, 0.2556, 0.6363], ["Zr", 0.3016, 0.5228, 0.6683], ["Si", 0.5102, 0.8609, 0.8913], ["Si", 0.1328, 0.9599, 0.8988], ["O", 0.1786, 0.4392, 0.9096], ["O", 0.4717, 0.223, 0.9105], ["O", 0.0772, 0.1858, 0.8688], ["O", 0.9424, 0.1733, 0.6829], ["O", 0.9837, 0.6132, 0.6932], ["N", 0.4248, 0.6867, 0.8997], ["N", 0.3001, 0.4772, 0.7706], ["Zr", 0.3555, 0.3499, 0.7397], ["O", 0.8316, 0.9534, 0.7699], ["O", 0.3692, 0.2138, 0.8565], ["Zr", 0.3286, 0.3073, 0.938], ["O", 0.7029, 0.3288, 0.9596], ["Zr", 0.1643, 0.1223, 0.8426], ["Zr", 0.7629, 0.8953, 0.8241], ["Zr", 0.379, 0.0327, 0.9362], ["O", 0.4669, 0.9732, 0.637], ["O", 0.861, 0.5213, 0.9169], ["O", 0.1648, 0.0204, 0.7705], ["O", 0.3873, 0.705, 0.694]]}, "structure_after_r2scan": {"lattice_angstrom": [[9.567, 5.524, 0.0], [-9.567, 5.524, 0.0], [0.0, 0.0, 46.606]], "sites_fractional": [["Ga", 0.9967, 0.4948, 0.5967], ["Ga", 0.1617, 0.8328, 0.601], ["Ga", 0.9957, 0.997, 0.6036], ["Ga", 0.1654, 0.3288, 0.6011], ["Ga", 0.3365, 0.669, 0.6011], ["Ga", 0.3322, 0.1628, 0.6024], ["Ga", 0.4926, 0.4962, 0.6053], ["Ga", 0.6654, 0.836, 0.6012], ["Ga", 0.4977, 0.9982, 0.5982], ["Ga", 0.6601, 0.3305, 0.6057], ["Ga", 0.8274, 0.6668, 0.6038], ["Ga", 0.8341, 0.1701, 0.6012], ["N", 0.1649, 0.6649, 0.5889], ["N", 0.3301, 0.999, 0.5866], ["N", 0.1655, 0.1622, 0.5891], ["N", 0.3304, 0.4978, 0.5887], ["N", 0.4991, 0.833, 0.5864], ["N", 0.4962, 0.333, 0.5894], ["N", 0.6581, 0.6627, 0.5892], ["N", 0.8331, 0.0034, 0.5878], ["N", 0.6657, 0.1695, 0.5888], ["N", 0.829, 0.4975, 0.5903], ["N", 0.9943, 0.8298, 0.5883], ["N", 0.0038, 0.334, 0.586], ["Ga", 0.1678, 0.6676, 0.546], ["Ga", 0.3327, 0.0006, 0.5455], ["Ga", 0.1664, 0.1652, 0.5468], ["Ga", 0.3338, 0.4995, 0.5468], ["Ga", 0.5006, 0.8332, 0.5454], ["Ga", 0.4993, 0.3337, 0.5473], ["Ga", 0.6645, 0.6654, 0.5472], ["Ga", 0.8337, 0.0005, 0.5464], ["Ga", 0.6671, 0.1682, 0.5466], ["Ga", 0.8308, 0.4997, 0.5468], ["Ga", 0.9986, 0.8331, 0.5467], ["Ga", 0.001, 0.3326, 0.5449], ["N", 0.0, 0.5, 0.5326], ["N", 0.1667, 0.8333, 0.5326], ["N", 0.0, 0.0, 0.5326], ["N", 0.1667, 0.3333, 0.5326], ["N", 0.3333, 0.6667, 0.5326], ["N", 0.3333, 0.1667, 0.5326], ["N", 0.5, 0.5, 0.5326], ["N", 0.6667, 0.8333, 0.5326], ["N", 0.5, 0.0, 0.5326], ["N", 0.6667, 0.3333, 0.5326], ["N", 0.8333, 0.6667, 0.5326], ["N", 0.8333, 0.1667, 0.5326], ["Ga", 0.0, 0.5, 0.4906], ["Ga", 0.1667, 0.8333, 0.4906], ["Ga", 0.0, 0.0, 0.4906], ["Ga", 0.1667, 0.3333, 0.4906], ["Ga", 0.3333, 0.6667, 0.4906], ["Ga", 0.3333, 0.1667, 0.4906], ["Ga", 0.5, 0.5, 0.4906], ["Ga", 0.6667, 0.8333, 0.4906], ["Ga", 0.5, 0.0, 0.4906], ["Ga", 0.6667, 0.3333, 0.4906], ["Ga", 0.8333, 0.6667, 0.4906], ["Ga", 0.8333, 0.1667, 0.4906], ["N", 0.1667, 0.6667, 0.4768], ["N", 0.3333, 1.0, 0.4768], ["N", 0.1667, 0.1667, 0.4768], ["N", 0.3333, 0.5, 0.4768], ["N", 0.5, 0.8333, 0.4768], ["N", 0.5, 0.3333, 0.4768], ["N", 0.6667, 0.6667, 0.4768], ["N", 0.8333, 1.0, 0.4768], ["N", 0.6667, 0.1667, 0.4768], ["N", 0.8333, 0.5, 0.4768], ["N", 0.0, 0.8333, 0.4768], ["N", 1.0, 0.3333, 0.4768], ["Ga", 0.1667, 0.6667, 0.4348], ["Ga", 0.3333, 1.0, 0.4348], ["Ga", 0.1667, 0.1667, 0.4348], ["Ga", 0.3333, 0.5, 0.4348], ["Ga", 0.5, 0.8333, 0.4348], ["Ga", 0.5, 0.3333, 0.4348], ["Ga", 0.6667, 0.6667, 0.4348], ["Ga", 0.8333, 1.0, 0.4348], ["Ga", 0.6667, 0.1667, 0.4348], ["Ga", 0.8333, 0.5, 0.4348], ["Ga", 0.0, 0.8333, 0.4348], ["Ga", 1.0, 0.3333, 0.4348], ["N", 0.0, 0.5, 0.4211], ["N", 0.1667, 0.8333, 0.4211], ["N", 0.0, 0.0, 0.4211], ["N", 0.1667, 0.3333, 0.4211], ["N", 0.3333, 0.6667, 0.4211], ["N", 0.3333, 0.1667, 0.4211], ["N", 0.5, 0.5, 0.4211], ["N", 0.6667, 0.8333, 0.4211], ["N", 0.5, 0.0, 0.4211], ["N", 0.6667, 0.3333, 0.4211], ["N", 0.8333, 0.6667, 0.4211], ["N", 0.8333, 0.1667, 0.4211], ["Ga", 0.0, 0.5, 0.3791], ["Ga", 0.1667, 0.8333, 0.3791], ["Ga", 0.0, 0.0, 0.3791], ["Ga", 0.1667, 0.3333, 0.3791], ["Ga", 0.3333, 0.6667, 0.3791], ["Ga", 0.3333, 0.1667, 0.3791], ["Ga", 0.5, 0.5, 0.3791], ["Ga", 0.6667, 0.8333, 0.3791], ["Ga", 0.5, 0.0, 0.3791], ["Ga", 0.6667, 0.3333, 0.3791], ["Ga", 0.8333, 0.6667, 0.3791], ["Ga", 0.8333, 0.1667, 0.3791], ["N", 0.1667, 0.6667, 0.3654], ["N", 0.3333, 1.0, 0.3654], ["N", 0.1667, 0.1667, 0.3654], ["N", 0.3333, 0.5, 0.3654], ["N", 0.5, 0.8333, 0.3654], ["N", 0.5, 0.3333, 0.3654], ["N", 0.6667, 0.6667, 0.3654], ["N", 0.8333, 1.0, 0.3654], ["N", 0.6667, 0.1667, 0.3654], ["N", 0.8333, 0.5, 0.3654], ["N", 0.0, 0.8333, 0.3654], ["N", 1.0, 0.3333, 0.3654], ["H", 0.3333, 1.0, 0.3435], ["H", 0.1667, 0.1667, 0.3435], ["H", 0.3333, 0.5, 0.3435], ["H", 0.5, 0.8333, 0.3435], ["H", 0.6667, 0.6667, 0.3435], ["H", 0.6667, 0.1667, 0.3435], ["H", 0.8333, 0.5, 0.3435], ["H", 0.0, 0.8333, 0.3435], ["H", 1.0, 0.3333, 0.3435], ["Ga", 0.998, 0.4982, 0.9995], ["Ga", 0.1742, 0.8398, 0.999], ["Ga", 0.0027, 0.9989, 0.0043], ["Ga", 0.1678, 0.3316, 0.9985], ["Ga", 0.3296, 0.66, 0.9948], ["Ga", 0.3378, 0.169, 0.0027], ["Ga", 0.4993, 0.4983, 0.999], ["Ga", 0.6685, 0.8398, 0.9989], ["Ga", 0.5054, 0.0038, 0.0008], ["Ga", 0.671, 0.3341, 0.9986], ["Ga", 0.8369, 0.6708, 0.0007], ["Ga", 0.837, 0.1674, 0.0047], ["N", 0.1679, 0.6672, 0.0113], ["N", 0.3381, 0.0012, 0.0145], ["N", 0.1703, 0.1676, 0.0153], ["N", 0.3324, 0.5, 0.0126], ["N", 0.4961, 0.8291, 0.0116], ["N", 0.5073, 0.3364, 0.014], ["N", 0.6668, 0.6695, 0.0121], ["N", 0.8332, 0.9975, 0.0162], ["N", 0.6704, 0.1695, 0.0148], ["N", 0.8343, 0.5026, 0.0135], ["N", 0.0064, 0.8336, 0.0147], ["N", 0.0051, 0.3379, 0.0143], ["Ga", 0.1676, 0.6668, 0.0543], ["Ga", 0.3335, 0.9997, 0.056], ["Ga", 0.1676, 0.1679, 0.0564], ["Ga", 0.3328, 0.5004, 0.0546], ["Ga", 0.4986, 0.8315, 0.0545], ["Ga", 0.502, 0.3346, 0.0555], ["Ga", 0.6662, 0.6671, 0.0548], ["Ga", 0.8324, 0.9987, 0.057], ["Ga", 0.6664, 0.1675, 0.0562], ["Ga", 0.8332, 0.4999, 0.0553], ["Ga", 0.0013, 0.8329, 0.0562], ["Ga", 0.0021, 0.3352, 0.0559], ["N", 0.0, 0.5, 0.0695], ["N", 0.1667, 0.8333, 0.0695], ["N", 0.0, 0.0, 0.0695], ["N", 0.1667, 0.3333, 0.0695], ["N", 0.3333, 0.6667, 0.0695], ["N", 0.3333, 0.1667, 0.0695], ["N", 0.5, 0.5, 0.0695], ["N", 0.6667, 0.8333, 0.0695], ["N", 0.5, 0.0, 0.0695], ["N", 0.6667, 0.3333, 0.0695], ["N", 0.8333, 0.6667, 0.0695], ["N", 0.8333, 0.1667, 0.0695], ["Ga", 0.0, 0.5, 0.1115], ["Ga", 0.1667, 0.8333, 0.1115], ["Ga", 0.0, 0.0, 0.1115], ["Ga", 0.1667, 0.3333, 0.1115], ["Ga", 0.3333, 0.6667, 0.1115], ["Ga", 0.3333, 0.1667, 0.1115], ["Ga", 0.5, 0.5, 0.1115], ["Ga", 0.6667, 0.8333, 0.1115], ["Ga", 0.5, 0.0, 0.1115], ["Ga", 0.6667, 0.3333, 0.1115], ["Ga", 0.8333, 0.6667, 0.1115], ["Ga", 0.8333, 0.1667, 0.1115], ["N", 0.1667, 0.6667, 0.1252], ["N", 0.3333, 1.0, 0.1252], ["N", 0.1667, 0.1667, 0.1252], ["N", 0.3333, 0.5, 0.1252], ["N", 0.5, 0.8333, 0.1252], ["N", 0.5, 0.3333, 0.1252], ["N", 0.6667, 0.6667, 0.1252], ["N", 0.8333, 1.0, 0.1252], ["N", 0.6667, 0.1667, 0.1252], ["N", 0.8333, 0.5, 0.1252], ["N", 0.0, 0.8333, 0.1252], ["N", 1.0, 0.3333, 0.1252], ["Ga", 0.1667, 0.6667, 0.1672], ["Ga", 0.3333, 1.0, 0.1672], ["Ga", 0.1667, 0.1667, 0.1672], ["Ga", 0.3333, 0.5, 0.1672], ["Ga", 0.5, 0.8333, 0.1672], ["Ga", 0.5, 0.3333, 0.1672], ["Ga", 0.6667, 0.6667, 0.1672], ["Ga", 0.8333, 1.0, 0.1672], ["Ga", 0.6667, 0.1667, 0.1672], ["Ga", 0.8333, 0.5, 0.1672], ["Ga", 0.0, 0.8333, 0.1672], ["Ga", 1.0, 0.3333, 0.1672], ["N", 0.0, 0.5, 0.1809], ["N", 0.1667, 0.8333, 0.1809], ["N", 0.0, 0.0, 0.1809], ["N", 0.1667, 0.3333, 0.1809], ["N", 0.3333, 0.6667, 0.1809], ["N", 0.3333, 0.1667, 0.1809], ["N", 0.5, 0.5, 0.1809], ["N", 0.6667, 0.8333, 0.1809], ["N", 0.5, 0.0, 0.1809], ["N", 0.6667, 0.3333, 0.1809], ["N", 0.8333, 0.6667, 0.1809], ["N", 0.8333, 0.1667, 0.1809], ["Ga", 0.0, 0.5, 0.2229], ["Ga", 0.1667, 0.8333, 0.2229], ["Ga", 0.0, 0.0, 0.2229], ["Ga", 0.1667, 0.3333, 0.2229], ["Ga", 0.3333, 0.6667, 0.2229], ["Ga", 0.3333, 0.1667, 0.2229], ["Ga", 0.5, 0.5, 0.2229], ["Ga", 0.6667, 0.8333, 0.2229], ["Ga", 0.5, 0.0, 0.2229], ["Ga", 0.6667, 0.3333, 0.2229], ["Ga", 0.8333, 0.6667, 0.2229], ["Ga", 0.8333, 0.1667, 0.2229], ["N", 0.1667, 0.6667, 0.2366], ["N", 0.3333, 1.0, 0.2366], ["N", 0.1667, 0.1667, 0.2366], ["N", 0.3333, 0.5, 0.2366], ["N", 0.5, 0.8333, 0.2366], ["N", 0.5, 0.3333, 0.2366], ["N", 0.6667, 0.6667, 0.2366], ["N", 0.8333, 1.0, 0.2366], ["N", 0.6667, 0.1667, 0.2366], ["N", 0.8333, 0.5, 0.2366], ["N", 0.0, 0.8333, 0.2366], ["N", 1.0, 0.3333, 0.2366], ["H", 0.3333, 1.0, 0.2585], ["H", 0.1667, 0.1667, 0.2585], ["H", 0.3333, 0.5, 0.2585], ["H", 0.5, 0.8333, 0.2585], ["H", 0.6667, 0.6667, 0.2585], ["H", 0.6667, 0.1667, 0.2585], ["H", 0.8333, 0.5, 0.2585], ["H", 0.0, 0.8333, 0.2585], ["H", 1.0, 0.3333, 0.2585], ["O", 0.8017, 0.6772, 0.6418], ["Zr", 0.8286, 0.8326, 0.6652], ["O", 0.0536, 0.5051, 0.7986], ["O", 0.763, 0.0749, 0.8356], ["O", 0.9944, 0.3793, 0.8504], ["O", 0.2523, 0.9251, 0.8986], ["Si", 0.8042, 0.1652, 0.7003], ["O", 0.981, 0.9977, 0.9649], ["O", 0.2522, 0.5008, 0.8295], ["N", 0.8263, 0.2658, 0.9159], ["Si", 0.9908, 0.1417, 0.9522], ["Zr", 0.8009, 0.2434, 0.8141], ["O", 0.3039, 0.6272, 0.9554], ["O", 0.2097, 0.2603, 0.8067], ["O", 0.0999, 0.9431, 0.8645], ["Si", 0.3045, 0.4332, 0.8045], ["Si", 0.3291, 0.9816, 0.6512], ["O", 0.6682, 0.8637, 0.6399], ["Si", 0.2699, 0.6089, 0.9211], ["O", 0.4383, 0.887, 0.8607], ["Zr", 0.021, 0.6838, 0.9349], ["N", 0.5577, 0.565, 0.7517], ["O", 0.5248, 0.0304, 0.9617], ["O", 0.3709, 0.681, 0.6399], ["O", 0.8594, 0.1576, 0.9659], ["O", 0.1502, 0.3172, 0.6413], ["O", 0.3703, 0.4718, 0.7046], ["O", 0.6459, 0.782, 0.6914], ["O", 0.6052, 0.7529, 0.7982], ["O", 0.4672, 0.2934, 0.7624], ["Zr", 0.2523, 0.8657, 0.8547], ["O", 0.6697, 0.9247, 0.8976], ["O", 0.3447, 0.1348, 0.6431], ["O", 0.9757, 0.0023, 0.8183], ["O", 0.3607, 0.9652, 0.6841], ["O", 0.1661, 0.6695, 0.9134], ["O", 0.8668, 0.711, 0.9618], ["Zr", 0.3203, 0.0218, 0.7224], ["O", 0.1481, 0.665, 0.8454], ["Si", 0.7131, 0.9982, 0.7567], ["Si", 0.1109, 0.5143, 0.8321], ["O", 0.6094, 0.4305, 0.7027], ["N", 0.8817, 0.6262, 0.7452], ["O", 0.9522, 0.2388, 0.7883], ["Si", 0.2055, 0.932, 0.7872], ["O", 0.1403, 0.8388, 0.7249], ["Zr", 0.9116, 0.5885, 0.7873], ["O", 0.4701, 0.4808, 0.8105], ["O", 0.0833, 0.7733, 0.7911], ["O", 0.6712, 0.076, 0.7812], ["Zr", 0.5299, 0.8686, 0.6678], ["Zr", 0.0238, 0.0983, 0.778], ["O", 0.9139, 0.8113, 0.7009], ["Si", 0.9889, 0.4769, 0.6987], ["Zr", 0.5432, 0.1584, 0.7714], ["Zr", 0.089, 0.4046, 0.7624], ["O", 0.8204, 0.4409, 0.8256], ["O", 0.3523, 0.1683, 0.9634], ["Si", 0.5928, 0.6086, 0.7877], ["O", 0.1965, 0.8604, 0.9588], ["Si", 0.9798, 0.7269, 0.7169], ["O", 0.1259, 0.2453, 0.746], ["N", 0.1462, 0.281, 0.9591], ["Si", 0.0056, 0.291, 0.6578], ["Zr", 0.6997, 0.0612, 0.9321], ["O", 0.8091, 0.1121, 0.7325], ["Si", 0.8269, 0.3925, 0.9374], ["Zr", 0.5586, 0.6251, 0.8851], ["Zr", 0.6806, 0.4655, 0.7424], ["Zr", 0.8192, 0.8322, 0.9367], ["Zr", 0.4879, 0.3322, 0.6701], ["N", 0.0824, 0.4549, 0.6723], ["O", 0.918, 0.0827, 0.9205], ["O", 0.6885, 0.8759, 0.9589], ["O", 0.6001, 0.4446, 0.8683], ["O", 0.2578, 0.9861, 0.8203], ["O", 0.441, 0.4591, 0.6454], ["O", 0.0706, 0.4984, 0.729], ["O", 0.6234, 0.3349, 0.6437], ["O", 0.3992, 0.4132, 0.8972], ["O", 0.5768, 0.8655, 0.744], ["Si", 0.4582, 0.3148, 0.8835], ["O", 0.4627, 0.4615, 0.961], ["O", 0.8372, 0.3279, 0.7015], ["O", 0.332, 0.2003, 0.7077], ["O", 0.5908, 0.215, 0.8159], ["O", 0.971, 0.9859, 0.6418], ["O", 0.5281, 0.1201, 0.7304], ["O", 0.6632, 0.0529, 0.6846], ["O", 0.1877, 0.105, 0.9163], ["O", 0.1848, 0.8561, 0.6395], ["O", 0.5003, 0.9868, 0.9116], ["O", 0.9712, 0.4952, 0.9593], ["Zr", 0.5167, 0.6891, 0.7231], ["O", 0.3465, 0.9708, 0.7689], ["Zr", 0.6284, 0.4084, 0.8263], ["O", 0.7477, 0.3555, 0.7695], ["Zr", 0.0014, 0.2972, 0.8912], ["N", 0.724, 0.5796, 0.7974], ["O", 0.6822, 0.6675, 0.9159], ["O", 0.6822, 0.7553, 0.8542], ["O", 0.9877, 0.8348, 0.9132], ["O", 0.8762, 0.2528, 0.6365], ["Zr", 0.2967, 0.5235, 0.6684], ["Si", 0.5026, 0.8671, 0.8912], ["Si", 0.1255, 0.9637, 0.899], ["O", 0.1713, 0.4437, 0.9096], ["O", 0.4637, 0.2285, 0.9108], ["O", 0.076, 0.1913, 0.8693], ["O", 0.9405, 0.1744, 0.6835], ["O", 0.9714, 0.6106, 0.6932], ["N", 0.4189, 0.6932, 0.9], ["N", 0.2929, 0.4822, 0.7709], ["Zr", 0.3443, 0.3511, 0.7399], ["O", 0.8198, 0.9567, 0.7725], ["O", 0.3675, 0.2231, 0.8563], ["Zr", 0.3266, 0.3107, 0.9382], ["O", 0.6978, 0.328, 0.9598], ["Zr", 0.1609, 0.1279, 0.8425], ["Zr", 0.7574, 0.8978, 0.8239], ["Zr", 0.3709, 0.0328, 0.9364], ["O", 0.4649, 0.9749, 0.6373], ["O", 0.8535, 0.5238, 0.9173], ["O", 0.1542, 0.0259, 0.7697], ["O", 0.3829, 0.7068, 0.6938]]}, "definitions": "The barrier for holes is the channel's valence edge less the insulator's, and that for electrons is the insulator's conduction edge less the channel's. By our own rule, the glass's valence edge passes over one filled level for every 20 anions, which in oxides usually puts it 0.2 to 0.7 eV under the highest, and with nitrogen can put it further. Its conduction edge passes over up to as many empty levels that are spread over fewer than ten atoms.", "run_times": ["r²SCAN and HSE06 on the channel's crystal (4 atoms): 11 s on 16 vCPUs (Intel Xeon).", "melt, quench and vibrations of the glass with PET-MAD, 6 runs (102 atoms): 2,587 to 2,703 s each on 4 vCPUs (AMD EPYC).", "r²SCAN relaxation of the glass in the DFT code, 6 runs (102 atoms): 166 to 780 s each on 16 vCPUs (AMD EPYC, Intel Xeon).", "levels of the glass in the DFT code, once with HSE06 and twice with dielectric-dependent PBE0, 6 runs (102 atoms): 200 to 334 s each on 16 vCPUs (AMD EPYC, Intel Xeon).", "melt and quench of the insulator on the channel with PET-MAD, 10 runs (293 atoms): 1,430 to 2,795 s each on 16 vCPUs (AMD EPYC, Intel Xeon).", "r²SCAN relaxation of the stack in the DFT code, 10 runs (383 atoms): 269 to 546 s each on 16 vCPUs (AMD EPYC, Intel Xeon)."]}